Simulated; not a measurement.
{"material": "amorphous In₆₇Zn₃₃ oxide", "family": "amorphous oxide semiconductors", "design": {"base": "In", "second": "Zn", "second_percent": 33, "third": null, "third_percent": 0, "fourth": null, "fourth_percent": 0}, "nominal_atomic_percent": {"In": 28.69, "O": 57.17, "Zn": 14.13}, "method": "One cell of this glass, which learned potentials quenched from the melt and DFT then relaxed. One cell's values scatter about the glass's. Springs kept the hot anions from pairing. So fast a quench leaves more disorder than a real glass has, and the composition may really crystallise or unmix. VASP then calculated the cells in r²SCAN+rVV10 at one k-point, without spin. A cell counts as relaxed if no force is over 0.15 eV/Å. A learned potential proposes how the ions follow a strain or a field, and directions in which it slides are pinned. That can leave one cell's modulus a fifth too high. The moduli are Voigt's averages, an upper bound. Neighbours are counted within 1.32 times the cation's usual distance to its three nearest anions, and their means are over the cations. The mean bond length averages each kind of bond's median. The formation energy is from the elements' crystals and molecules, whose runs had their own cutoff and k-meshes, with no correction. The electrons' responses are plain r²SCAN's. The spectrum is of independent electrons on a finer mesh, with the empty bands raised by HSE06's shift. Tauc's line is fitted where α is 30,000 to 200,000 per cm, and no gap is given where it ends well below the cells' lowest transitions. The index is at 633 nm, from ε∞ in a finite field, with that spectrum's dispersion.", "check_against_measurements": {"summary": "Against measurements on dense films and bulk glasses of oxides and oxynitrides, this method's mean error, and its root-mean-square error in a change, were: density 1% low and 5% (45 cases); Young's modulus 18% low and 21% (29 cases); index 1% high and 3% (34 cases); dielectric constant κ 3% low and 37% (76 cases); Tauc gap 13% low and 23% (31 cases, and 1 with no value). Over amorphous materials of all sorts, they were 1% high and 2% for 50 bond lengths, and 1% high and 13% for 53 coordination numbers. No formation energy or thermal conductivity was compared.", "properties": {"density": {"bar": "met", "least_change_taken_as_resolved": "12%"}, "Young's modulus": {"bar": "missed, with an error in a change of 21% (23% among films), against a bar of 11% and 64% for predicting no change", "least_change_taken_as_resolved": "26%"}, "refractive index": {"bar": "missed, with an error in a change of 4.1% among films, against a bar of 3.5% and 19% for predicting no change", "least_change_taken_as_resolved": "7%"}, "dielectric constant κ": {"bar": "missed, with an error in a change of 37% (45% among films), against a bar of 15% and 90% for predicting no change", "least_change_taken_as_resolved": "57%"}, "mean bond length": {"bar": "missed, with an error in a change of 2.7% among films, against a bar of 2% and 22% for predicting no change", "least_change_taken_as_resolved": "4%"}, "mean coordination number": {"bar": "missed, with an error in a change of 13% (15% among films), against a bar of 10% and 69% for predicting no change", "least_change_taken_as_resolved": "17%"}}}, "atoms_in_the_cell": {"In": 28, "O": 56, "Zn": 14}, "density_g_per_cm3": 6.317, "youngs_modulus_gpa": 94.531, "mean_coordination": 4.952, "mean_bond_length_angstrom": 2.1, "formation_energy_ev_per_atom": -1.672, "bulk_modulus_gpa": 104.932, "shear_modulus_gpa": 35.015, "failures": [], "structure_from_the_learned_potential": {"cubic_cell_side_angstrom": 11.002, "positions_angstrom": {"In": [[1.848, 9.716, 3.993], [6.14, 9.431, 4.953], [4.529, 6.753, 5.265], [7.917, 5.993, 10.824], [0.215, 1.518, 0.158], [0.796, 1.577, 6.139], [3.933, 1.633, 5.072], [2.194, 7.078, 9.162], [7.489, 9.06, 7.825], [6.821, 3.873, 5.612], [10.036, 2.408, 3.17], [5.311, 6.616, 8.245], [8.81, 6.2, 7.837], [0.101, 7.146, 3.51], [3.355, 6.048, 2.245], [4.986, 10.9, 2.375], [10.476, 4.553, 5.97], [2.337, 9.391, 0.705], [3.269, 3.842, 10.637], [2.876, 1.111, 9.033], [8.226, 0.136, 1.825], [2.211, 1.649, 2.485], [3.775, 4.115, 7.241], [5.689, 0.547, 10.359], [5.79, 3.23, 1.961], [6.499, 1.168, 7.527], [0.53, 4.118, 8.812], [0.211, 4.854, 0.873]], "O": [[4.73, 10.802, 4.495], [7.164, 10.465, 9.263], [8.13, 4.69, 9.148], [6.378, 1.195, 1.338], [7.208, 4.009, 0.516], [1.04, 8.458, 10.325], [4.07, 1.89, 10.588], [4.195, 7.895, 9.451], [3.519, 7.738, 1.224], [7.278, 10.569, 6.292], [6.641, 7.137, 0.933], [6.868, 9.804, 2.889], [9.145, 1.033, 0.057], [5.18, 2.553, 6.482], [7.277, 7.221, 8.922], [1.691, 5.346, 10.25], [2.84, 10.625, 2.298], [7.883, 2.32, 6.397], [1.586, 0.376, 7.642], [10.451, 3.35, 10.412], [0.293, 3.191, 4.547], [10.841, 5.83, 7.824], [4.633, 0.128, 8.304], [10.76, 2.999, 7.279], [3.735, 5.23, 4.086], [4.379, 4.587, 1.192], [9.884, 6.44, 0.315], [8.732, 7.966, 6.504], [8.956, 6.941, 3.213], [1.676, 3.026, 0.965], [2.031, 0.779, 4.542], [0.785, 5.944, 5.154], [8.91, 9.359, 0.844], [4.72, 10.018, 0.427], [10.31, 0.204, 5.612], [1.288, 5.644, 2.486], [0.374, 8.626, 5.089], [0.761, 8.694, 2.23], [6.809, 4.166, 3.55], [8.505, 5.252, 5.862], [6.847, 2.098, 9.371], [1.535, 0.102, 10.42], [4.235, 2.073, 2.984], [6.291, 7.463, 4.335], [9.832, 9.655, 8.426], [5.442, 8.404, 6.893], [9.692, 4.117, 2.133], [2.598, 3.142, 5.798], [8.368, 1.321, 3.497], [3.048, 8.116, 4.721], [2.069, 8.641, 7.732], [4.726, 4.754, 9.151], [0.204, 1.024, 2.191], [5.596, 5.347, 6.514], [2.448, 3.189, 8.715], [3.133, 6.17, 7.258]], "Zn": [[5.142, 8.096, 0.213], [10.173, 9.461, 6.403], [8.581, 0.858, 5.389], [1.958, 4.501, 4.443], [3.944, 9.324, 7.894], [6.311, 3.897, 9.639], [8.966, 10.33, 10.029], [8.045, 6.987, 4.969], [10.541, 8.25, 0.627], [7.695, 8.187, 2.128], [1.733, 7.465, 6.142], [8.502, 2.841, 10.4], [8.254, 5.129, 2.793], [0.778, 9.872, 8.729]]}}, "structure_relaxed_by_dft": {"cubic_cell_side_angstrom": 10.973, "positions_angstrom": {"In": [[1.836, 9.695, 3.97], [6.121, 9.393, 4.936], [4.511, 6.73, 5.273], [7.902, 5.976, 10.79], [0.216, 1.511, 0.165], [0.8, 1.578, 6.118], [3.929, 1.631, 5.069], [2.154, 7.057, 9.118], [7.476, 9.033, 7.807], [6.802, 3.86, 5.605], [9.993, 2.399, 3.172], [5.293, 6.61, 8.24], [8.796, 6.184, 7.814], [0.103, 7.122, 3.489], [3.365, 6.05, 2.267], [4.968, 10.876, 2.371], [10.456, 4.542, 5.947], [2.341, 9.366, 0.692], [3.263, 3.845, 10.62], [2.867, 1.114, 9.018], [8.201, 0.133, 1.819], [2.196, 1.653, 2.497], [3.765, 4.105, 7.228], [5.675, 0.55, 10.332], [5.778, 3.222, 1.956], [6.492, 1.163, 7.508], [0.533, 4.109, 8.788], [0.22, 4.837, 0.873]], "O": [[4.716, 10.771, 4.495], [7.14, 10.438, 9.239], [8.12, 4.668, 9.11], [6.364, 1.189, 1.332], [7.198, 4.004, 0.519], [1.03, 8.436, 10.288], [4.063, 1.891, 10.575], [4.153, 7.884, 9.427], [3.516, 7.725, 1.229], [7.257, 10.535, 6.271], [6.621, 7.114, 0.923], [6.849, 9.776, 2.889], [9.125, 1.024, 0.055], [5.17, 2.553, 6.483], [7.259, 7.201, 8.909], [1.684, 5.335, 10.232], [2.829, 10.608, 2.283], [7.878, 2.313, 6.384], [1.57, 0.382, 7.631], [10.427, 3.34, 10.381], [0.305, 3.182, 4.524], [10.836, 5.837, 7.813], [4.615, 0.14, 8.267], [10.725, 2.99, 7.261], [3.737, 5.196, 4.094], [4.372, 4.584, 1.203], [9.865, 6.416, 0.314], [8.706, 7.937, 6.48], [8.937, 6.923, 3.194], [1.673, 3.02, 0.972], [2.029, 0.772, 4.536], [0.781, 5.929, 5.135], [8.883, 9.332, 0.845], [4.704, 9.994, 0.421], [10.295, 0.202, 5.583], [1.299, 5.624, 2.487], [0.365, 8.603, 5.052], [0.764, 8.674, 2.213], [6.796, 4.146, 3.547], [8.486, 5.229, 5.849], [6.831, 2.1, 9.346], [1.537, 0.098, 10.401], [4.228, 2.075, 2.985], [6.267, 7.422, 4.319], [9.79, 9.601, 8.401], [5.422, 8.379, 6.874], [9.675, 4.105, 2.127], [2.583, 3.128, 5.799], [8.316, 1.322, 3.488], [3.041, 8.083, 4.67], [2.051, 8.624, 7.69], [4.704, 4.755, 9.142], [0.19, 1.012, 2.194], [5.595, 5.337, 6.519], [2.444, 3.181, 8.698], [3.118, 6.154, 7.234]], "Zn": [[5.134, 8.077, 0.202], [10.146, 9.426, 6.373], [8.555, 0.839, 5.369], [1.946, 4.484, 4.41], [3.921, 9.313, 7.864], [6.29, 3.894, 9.615], [8.947, 10.302, 10.002], [8.023, 6.954, 4.945], [10.51, 8.232, 0.62], [7.67, 8.158, 2.13], [1.716, 7.441, 6.114], [8.491, 2.83, 10.346], [8.221, 5.117, 2.758], [0.766, 9.847, 8.707]]}}, "run_times": ["melt and quench on the learned potential PET-MAD-S 1.6 (with VASP's single points, to correct its pressure), 6 runs (98 to 103 atoms): 2,386 to 6,213 s each on 16 vCPUs (AMD EPYC, Intel Xeon).", "r²SCAN+rVV10 relaxation in VASP, 6 runs (98 to 103 atoms): 1,150 to 2,602 s each on 16 vCPUs (AMD EPYC, Intel Xeon).", "r²SCAN response to a field in VASP, 4 runs (98 to 103 atoms): 1,355 to 2,977 s each on 16 vCPUs (AMD EPYC, Intel Xeon).", "r²SCAN+rVV10 force constants in VASP, 4 runs (98 to 103 atoms): 1,342 to 1,744 s each on 16 vCPUs (AMD EPYC, Intel Xeon).", "r²SCAN+rVV10 elastic constants in VASP, 6 runs (98 to 103 atoms): 2,568 to 5,009 s each on 16 vCPUs (AMD EPYC, Intel Xeon).", "HSE06 levels in VASP, 4 runs (98 to 103 atoms): 383 to 487 s each on 16 vCPUs (AMD EPYC).", "r²SCAN optical spectrum in VASP, 4 runs (98 to 103 atoms): 1,182 to 3,050 s each on 16 vCPUs (AMD EPYC, Intel Xeon)."]}